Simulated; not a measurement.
{"formula": "Fe3AlGe", "space_group": "R-3m", "property": "surface energy and work function", "of": {"face": "(0 1 -1 2)", "termination": "FeAl, with 2 Fe at 0.26 Å beneath it as cut"}, "method": {"name": "r²SCAN on a slab", "program": "dft", "known_error": "In our r²SCAN tests on four faces of Fe and Ni, work functions were 0.25 to 1.0 eV too low, and Fe's mean surface energy matched measurement; other magnets' are untested."}, "notes": ["The slab was started in the crystal's magnetic order, and no other was tried at the face.", "The surface stress is rough: in our test on one face of a metal, it went from 0.8 to 1.9 N/m with the mesh and the thickness.", "The moments are sizes, for each element's outermost atoms, however deep those lie. Each is within a sphere whose radius is about 0.4 of its atom's shortest bond, so a change in that bond at the face changes the value by that alone.", "The cut breaks 17.3 Fe–Fe (2.51 to 2.62 Å), 11.6 Fe–Al (2.52 Å) and 5.8 Fe–Ge (2.51 Å) bonds per nm², for the two new faces together.", "The slab is bare and stoichiometric. A learned potential (PET-OMat) chose its cut and starting positions, from which r²SCAN relaxed it. A reconstruction may have been missed, and no other thickness was tried.", "The remaining notes are on the crystal's structure and ground state.", "r²SCAN puts the magnetic metals Cr, Fe and Co too low in energy beside many of their compounds, so one that has been made can seem unstable, most of all where that element is among its competing phases.", "r²SCAN can give a metal moments that are too large, or that the real one lacks, and can choose the wrong order."], "values": {"surface_energy_J_per_m2": 1.69, "work_function_eV": 4.47, "tensile_surface_stress_averaged_over_directions_N_per_m": 0.2, "outer_atoms_move_out_from_slab_middle_A": {"Fe": 0.06, "Al": 0.22}, "moment_within_spheres_of_topmost_atoms_μB": {"Fe": 2.7}, "their_moment_within_spheres_in_the_crystal_μB": {"Fe": 2.42}}, "structure": {"cell": {"a": 5.037, "c": 18.687}, "sites": [["Fe", "18h", 0.1659, 0.8341, 0.4417], ["Al", "6c", 0, 0, 0.1086], ["Ge", "6c", 0, 0, 0.3317]], "relaxed_in": "r²SCAN", "starting_structure": "a calculated one from the Alexandria database", "slab": {"atoms": 60, "thickness_A": 11.9, "surface_cell": {"a": 5.04, "b": 13.75, "gamma": 90.0}}}, "ground_state": {"method": "r²SCAN", "program": "dft", "energy_above_hull_meV_per_atom": 86, "magnetic_order": "antiferromagnetic"}, "run_times": {"this_property": ["The learned potential PET-OMat, first guess at the structure, which DFT may not use (20 atoms): 11 s on 4 vCPUs (AMD EPYC).", "The learned potential PET-OMat, screening and relaxations of candidate slabs, 4 runs: from 35 s (at most 96 atoms, 1 face) to 86 s (at most 107 atoms, 4 faces) on 16 vCPUs, summing to 4.3 min.", "r²SCAN relaxation in a fixed cell, 4 runs (spin-polarised, cell with vacuum): from 25 s (20 atoms, 64 k-points, 4 steps) to 8.4 min (40 atoms, 40 k-points, 13 steps) on 16 vCPUs (AMD EPYC), summing to 14 min.", "r²SCAN single point, 8 runs (spin-polarised): from 24 s (20 atoms, 121 k-points, cell with vacuum) to 4.5 min (40 atoms, 462 k-points) on 16 vCPUs (AMD EPYC), summing to 18 min.", "Together these used 9.7 vCPU-hours.", "These runs were for 4 cuts of its faces together."]}}